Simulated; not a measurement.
{"formula": "C12H19Ga", "space_group": "P-1", "property": "band gap", "method": {"name": "HSE06, without phonons or spin–orbit coupling, but for the values that name the coupling", "program": "dft", "known_error": "In our tests on crystals of molecules or rare-gas atoms, HSE06's gap was 2 to 4.6 eV narrower than our G₀W₀'s and 3.8 narrower than one measured band gap, though 0.3 above one edge of absorption."}, "notes": ["Coordinates of k are in the reciprocal axes of the conventional cell."], "values": {"band_gap_eV": 4.67, "gap_type": "direct", "valence_top_at": "zone-boundary point k = (0, 0, 0.5)", "conduction_bottom_at": "zone-boundary point k = (0, 0, 0.5)", "least_direct_gap_eV": 4.67, "band_gap_with_spin_orbit_eV": 4.66}, "structure": {"cell": {"a": 6.508, "b": 6.883, "c": 12.491, "alpha": 87.48, "beta": 89.37, "gamma": 82.44}, "sites": [["Ga", "2i", 0.0819, 0.2541, 0.3933], ["C", "2i", 0.0015, 0.8619, 0.2719], ["C", "2i", 0.0299, 0.747, 0.4593], ["C", "2i", 0.0781, 0.143, 0.6243], ["C", "2i", 0.1125, 0.6465, 0.7209], ["C", "2i", 0.1423, 0.6441, 0.0637], ["C", "2i", 0.1936, 0.7577, 0.246], ["C", "2i", 0.2206, 0.6413, 0.4325], ["C", "2i", 0.252, 0.9754, 0.0844], ["C", "2i", 0.2732, 0.7633, 0.1307], ["C", "2i", 0.3015, 0.6461, 0.3285], ["C", "2i", 0.3742, 0.1471, 0.377], ["C", "2i", 0.5005, 0.6751, 0.1218], ["H", "2i", 0.0226, 0.3008, 0.9312], ["H", "2i", 0.0495, 0.6808, 0.8001], ["H", "2i", 0.0892, 0.0516, 0.79], ["H", "2i", 0.092, 0.046, 0.0849], ["H", "2i", 0.149, 0.4873, 0.7183], ["H", "2i", 0.1623, 0.4903, 0.092], ["H", "2i", 0.1898, 0.6505, 0.9795], ["H", "2i", 0.2289, 0.0602, 0.6087], ["H", "2i", 0.2566, 0.7105, 0.7099], ["H", "2i", 0.3114, 0.5542, 0.4946], ["H", "2i", 0.3062, 0.9766, 0.0012], ["H", "2i", 0.3451, 0.0642, 0.1296], ["H", "2i", 0.3929, -0.011, 0.395], ["H", "2i", 0.4303, 0.1721, 0.2955], ["H", "2i", 0.3998, 0.2489, 0.8291], ["H", "2i", 0.4513, 0.5629, 0.3128], ["H", "2i", 0.4714, 0.212, 0.4326], ["H", "2i", 0.4481, 0.3125, 0.9614], ["H", "2i", 0.4753, 0.4803, 0.8533]], "relaxed_in": "r²SCAN+rVV10", "starting_structure": "a measured one from the Crystallography Open Database"}, "ground_state": {"method": "r²SCAN+rVV10", "program": "dft", "energy_above_hull_meV_per_atom": 102, "band_gap_eV": 3.95, "magnetic_order": "none"}, "notes_on_the_results": {"notes": ["The gap with spin–orbit coupling is HSE06's, less the 0.01 eV that the coupling takes from the gap in r²SCAN on this structure.", "The remaining notes are on the crystal's structure and ground state.", "Its volume ends 6% smaller than in the measured structure from which it began. The calculation leaves out thermal and zero-point expansion."]}, "run_times": {"this_property": ["HSE06 single point with band energies (64 atoms, 12 k-points, bands at 7 k-points): 29 s on 16 vCPUs (Intel Xeon).", "r²SCAN single point, 2 runs (64 atoms): 8 s (18 k-points) and 17 s (80 k-points) on 16 vCPUs (AMD EPYC).", "r²SCAN single point with band energies, 2 runs (64 atoms, 18 k-points): 11 s (bands at 30 k-points) and 17 s (bands at 88 k-points) on 16 vCPUs (AMD EPYC).", "r²SCAN+SOC single point with band energies (64 atoms, 18 k-points, with a search for the band edges over many further k-points): 30 s on 16 vCPUs (AMD EPYC).", "Together these used 30 vCPU-minutes.", "Of these, the runs added for a study of the band edges with spin–orbit coupling (methods run: r²SCAN, r²SCAN+SOC) used 22 vCPU-minutes.", "A calculation may also rest on runs that weren't added for it."]}}